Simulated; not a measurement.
{"formula": "TlPuO3", "space_group": "Fd-3m", "property": "relaxed structure and formation energy", "method": {"name": "r²SCAN+U (U = 1 eV on Pu)", "program": "dft", "known_error": "On 18 oxides and halides of Np and Pu in our tests, each left out of the fit of its elements' energies, it missed measured formation enthalpies by 0.04 eV per atom on average, but, partly against estimated enthalpies, it put some halides 0.05 to 0.27 too low."}, "notes": ["A learned potential took the relaxation's first steps, and DFT finished it. No distortion of lower symmetry was looked for, except any that an order of spins or orbitals brings, so the crystal may be unstable against one.", "The values with spin–orbit coupling rest on a further run, with no atom moved and the spins started along c. All the others leave it out.", "The hull is built from a list of measured and predicted phases of these elements, in the same method. Most of those were relaxed by a learned potential and then loosely by DFT, which in a few left the potential's cell as it was.", "The energies of the metals with a U, and of O₂, F₂ and Cl₂, each have a shift that is fitted to measured formation enthalpies.", "The density takes Pu's mass number as 244.", "The formation energy is relative to hcp Tl, Pu's fitted energy and O₂'s fitted energy.", "The moments on plutonium are the spins alone, without the orbital moment, which opposes the spin and is usually as large or larger. The real moments on plutonium, and their order, may be quite different, or they may vanish.", "Plutonium has no stable isotope, so this crystal is radioactive.", "The formation energy isn't corrected for spin–orbit coupling.", "In our tests on NpO₂ and PuO₂, the gap in r²SCAN+U was 0.9 to 1.4 eV too narrow (against the measured gaps in McCleskey et al., J. Appl. Phys. 113, 013515, 2013).", "r²SCAN+U can choose the wrong magnetic order, or give one to a crystal that really has none."], "caution": "Some of these results are doubtful; see the notes after them.", "values": {"formation_energy_eV_per_atom": -2.336, "energy_above_hull_meV_per_atom": 162, "band_gap_eV": 0.59, "gap_is_direct": false, "least_direct_gap_eV": 0.76, "density_g_per_cm3": 9.19, "volume_Å3_per_atom": 17.94, "magnetic_order": "ferromagnetic", "kind_of_order_is_decided_in_this_method": true, "net_moment_μB_per_formula_unit": 3.0, "band_gap_with_spin_orbit_eV": 0.59, "dimensions_of_bonding": 3, "is_polar": false, "nearest_neighbours_Å": {"Pu–O": 2.14, "Tl–O": 2.85}, "neighbours": {"Tl": "6 O at 2.85 Å", "Pu": "6 O at 2.14 Å [PuO₆ octahedron]", "O": "2 Pu at 2.14 Å (137° apart) and 2 Tl at 2.85 Å"}, "shortest_distances_of_other_pairs_Å": {"Tl–Tl": 3.99, "Tl–Pu": 3.99, "Pu–Pu": 3.99}, "lowest_mixture_of_other_formulas": [{"formula": "PuO2", "space_group": "Fm-3m", "share_of_atoms": 0.6, "formation_energy_eV_per_atom": -3.613, "structure_is_from": "the Materials Project"}, {"formula": "Tl4O3", "space_group": "P2_1/m", "share_of_atoms": 0.233, "formation_energy_eV_per_atom": -0.791, "structure_is_from": "the Materials Project"}, {"formula": "Tl2O3", "space_group": "Ia-3", "share_of_atoms": 0.167, "formation_energy_eV_per_atom": -0.872, "structure_is_from": "the Materials Project"}], "energy_above_that_mixture_meV_per_atom": 162}, "structure": {"origin_choice": 2, "cell": {"a": 11.279}, "sites": [["Tl", "16c", 0, 0, 0], ["Pu", "16d", 0.5, 0.5, 0.5], ["O", "48f", 0.4309, 0.125, 0.125]], "relaxed_in": "r²SCAN+U (U = 1 eV on Pu)", "before_relaxation": {"source": "a calculated one from the Alexandria database", "space_group": "Fd-3m", "origin_choice": 2, "cell": {"a": 11.335}, "sites": [["Tl", "16c", 0, 0, 0], ["Pu", "16d", 0.5, 0.5, 0.5], ["O", "48f", 0.4337, 0.125, 0.125]]}}, "notes_on_the_results": {"notes": ["Through its 6 O, Tl shares edges with 6 Pu, and corners with 6 Tl (Tl–O–Tl 89°). Through its 6 O, Pu shares edges with 6 Tl, and corners with 6 Pu (Pu–O–Pu 137°).", "Another structure of this formula, one built by analogy with a form of TlUO₃, in space group Pm-3m, lies 2 meV per atom below the crystal, which counts as a tie, and its volume is about 12% smaller.", "Occupations of the f shells' natural orbitals, out of 1 for each spin, with U = 1 eV on Pu: Pu, majority 0.99, 0.98 × 2, 0.33 × 2, 0.29, 0.00 and minority 0.20 × 3, 0.07, 0.06 × 2, 0.00. These 5f orbitals are found without spin–orbit coupling, which would mix them, so the real states are combinations of them.", "The electrons with a U may settle in several states, and this is the lowest that a search found in this cell.", "The band gap is indirect, from L to Γ. Both edges of the gap belong to the majority spin. The least direct gap within one spin lies at Γ.", "Spin–orbit coupling changes the gap by at most a third, and on average narrows the direct gaps by under a third of the least one, so the bands are taken not to be inverted by it."]}, "run_times": {"relaxation_and_ground_state": ["The learned potential PET-OMat, first guess at the structure, which DFT may not use (20 atoms): 14 s on 4 vCPUs (Intel Xeon).", "r²SCAN+U single point, 7 runs (20 atoms): from 17 s (16 k-points, spin-polarised, light settings) to 1.9 min (128 k-points, spin-polarised) on 4 vCPUs (Intel Xeon), summing to 5.0 min.", "r²SCAN+U single point, 5 runs (spin-polarised): from 22 s (20 atoms, 3×3×3 k-mesh) to 93 s (40 atoms, 32 k-points, light settings) on 16 vCPUs, summing to 4.5 min.", "r²SCAN+U search for the lowest filling of the orbitals, 2 runs (20 atoms, 2×2×2 k-mesh, spin-polarised, light settings): 16 s to 11 min each on 4 vCPUs (Intel Xeon).", "r²SCAN+U relaxation, 5 runs (spin-polarised): from 40 s (20 atoms, 128 k-points, 2 steps) to 17 min (40 atoms, 32 k-points, 15 steps) on 16 vCPUs (Intel Xeon), summing to 29 min.", "r²SCAN+U single point with band energies, 3 runs (20 atoms, spin-polarised): from 41 s (128 k-points, bands at 16 k-points) to 56 s (4×4×4 k-mesh, bands at 13 k-points) on 16 vCPUs (Intel Xeon), summing to 2.5 min.", "r²SCAN+U+SOC single point with band energies, 2 runs (20 atoms, 4×4×4 k-mesh): 7.0 min (bands at 13 k-points) and 11 min (with a search for the band edges over many further k-points) on 16 vCPUs (Intel Xeon).", "Together these used 15 vCPU-hours."]}}